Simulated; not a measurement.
{"formula": "LaBi3Te6", "space_group": "P2_1/m", "property": "point defect", "of": {"defect": "Pb on Bi's site", "site": ["Bi", "2e", 0.6028, 0.25, 0.1483]}, "method": {"name": "r²SCAN+rVV10 supercell at one k-point, searched from several starting structures in PBEsol, corrected for its size, and set against HSE06's band edges", "program": "VASP 6.6.1, with our DFT code for the band edges and the permittivity, and pydefect 0.10.1 for the correction", "known_error": "Twenty-four acceptors' levels were 0.26 eV from measured ones on average, and mostly too deep; formation energies were 0.5 eV off for Schottky and Frenkel pairs, nearly all in halides, and a like calculation of neutral oxygen vacancies was 0.8 eV off."}, "notes": ["Spin–orbit coupling is left out, and could move a level in the 6p shell of Pb by half an eV or more, though hardly one in its 6s shell.", "Only the nearest neighbours are listed, so longer bonds may be left out.", "The remaining notes are on the crystal's structure and ground state.", "The ground state's band edges weren't searched for again with spin–orbit coupling, so its gap with that may be too wide. The ground state's two gaps alone don't show whether spin–orbit coupling has inverted the bands.", "Without spin–orbit coupling, the gap in r²SCAN+rVV10 of a compound of Pb, Bi or Po can be far wider than the real one, as it is in PbTe and Bi₂Te₃.", "With spin–orbit coupling a gap in r²SCAN+rVV10 is usually too narrow, unless the bands are inverted, so it needn't be nearer the real one than the gap without."], "values": {"host_band_gap_eV": 1.13, "stable_charges": [0, -1], "transition_levels": [{"charges": "0/-1", "above_valence_band_eV": 0.01, "below_conduction_band_eV": 1.12, "kind": "shallow acceptor"}], "formation_energy_with_fermi_level_at_valence_band_top_eV": {"0": 0.69, "-1": 0.7}, "formation_energy_with_fermi_level_in_mid_gap_eV": 0.13, "growth_for_these_energies": {"favours_the_defect": "most", "chemical_potentials_from_elements_at_0_K_eV": {"Pb": -0.59, "Bi": -0.04}, "in_equilibrium_with": ["the phases into which the crystal would decompose, in its place", "solid Bi₄Te₃ from the Materials Project", "solid Bi₂Te₃ from the Materials Project", "solid PbBi₆Te₁₀ from the Materials Project"]}}, "structure": {"cell": {"a": 13.141, "b": 4.403, "c": 13.132, "beta": 110.34}, "sites": [["La", "2e", 0.1959, 0.25, 0.0437], ["Bi", "2e", 0.3423, 0.25, 0.4501], ["Bi", "2e", 0.6028, 0.25, 0.1483], ["Bi", "2e", 0.9598, 0.25, 0.6953], ["Te", "2e", 0.1217, 0.25, 0.4759], ["Te", "2e", 0.2342, 0.25, 0.8005], ["Te", "2e", 0.5626, 0.25, 0.3862], ["Te", "2e", 0.6011, 0.25, 0.9201], ["Te", "2e", 0.7577, 0.25, 0.7478], ["Te", "2e", 0.9721, 0.25, 0.1081]], "relaxed_in": "r²SCAN+rVV10", "starting_structure": "a calculated one from the Alexandria database"}, "ground_state": {"method": "r²SCAN+rVV10", "program": "our DFT code", "energy_above_hull_meV_per_atom": 27, "magnetic_order": "none"}, "notes_on_the_results": {"notes": ["Charges from +1 to −1 were calculated, in a supercell of 60 atoms whose images lie 13.1 Å apart. There, at one mean-value k-point, away from Γ, VASP relaxed ten defect structures with PBEsol, and then, with r²SCAN+rVV10, the best at each charge that the defect held. A relaxation stops, often at its first step in the second functional, once it is predicted to gain under 4 meV more in the first or 8 meV in the second, and that gain is counted. One that runs out of steps may have up to 50 meV left. The size correction (after Kumagai and Oba) uses a static permittivity of 25 to 43 by axis. Of three sites it is on the one that is lowest at a charge of −1, by 0.02 and 0.11 eV in PBEsol. Its other charges were started only there, and on another site its levels may differ.", "Aligned by the mean electrostatic potential, HSE06's valence-band top lies 0.15 eV below r²SCAN+rVV10's, and its conduction-band bottom 0.08 eV above r²SCAN+rVV10's, whose gap is 0.90 eV with the supercell's settings. These values leave out spin–orbit coupling, which narrows the ground state's gap by 0.79 eV. Unless it is said below, a deep level stays put while those edges move, so its depth changes by that edge's shift.", "The level (0/−1) is shallow: no deeper state of its hole was found by a search that began in PBEsol, and a hydrogen-like model with a calculated band mass of 0.78 free-electron masses binds it by under 0.01 eV.", "At a charge of −1, it has 6 Te at 3.06 to 3.35 Å, where Bi had 6 Te at 2.98 to 3.34 Å.", "These energies put the crystal 27 meV per atom above its competing phases of other formulas, which is within the functional's error, so it is taken as level with them, which narrows the chemical potentials' range or fixes them.", "With the Fermi level less than 0.43 eV below the conduction-band bottom its energy is below zero, so it would form until it had pushed the Fermi level back."]}, "run_times": {"this_property": ["Our DFT code, r²SCAN single point (20 atoms, 18 k-points): 17 s on 4 vCPUs (AMD EPYC).", "Our DFT code, r²SCAN single point (20 atoms, 56 k-points): 16 s on 16 vCPUs (AMD EPYC).", "Our DFT code, r²SCAN single point with band energies, 4 runs (20 atoms): from 13 s (36 k-points, bands at 4 k-points) to 28 s (18 k-points, bands at 45 k-points) on 16 vCPUs (AMD EPYC), summing to 90 s.", "Our DFT code, HSE06 single point with band energies (20 atoms, 18 k-points, bands at 3 k-points): 6.2 min on 32 vCPUs (AMD EPYC).", "Our DFT code, r²SCAN DFPT Γ-point phonons, permittivity and Born charges with their ground state (20 atoms, 36 k-points, 256-point k-mesh for the field's response in a reduced basis): 54 min on 16 vCPUs (AMD EPYC).", "Our DFT code, r²SCAN DFPT permittivity and Born charges with their ground state (20 atoms, 140 k-points, further k-points of its own for the field's response): 6.6 min on 16 vCPUs (AMD EPYC).", "pydefect, finite-size charge corrections, 9 runs: 2 s each on 4 vCPUs (Intel Xeon), summing to 18 s.", "Its runs, timed or not, include those on the perfect crystal, and any on an element, but not those behind its hull of competing phases."]}}